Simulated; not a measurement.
{"formula": "Pu2Ir3Zn", "space_group": "R-3m", "property": "relaxed structure and formation energy", "method": {"name": "r²SCAN", "program": "dft", "known_error": "On compounds of Pa to Cm in our tests, with or without rVV10, it missed over 50 measured formation enthalpies by 0.07 to 0.08 eV per atom and 147 volumes by 2.2% on average."}, "notes": ["A learned potential took the relaxation's first steps, and DFT finished it. No distortion of lower symmetry was looked for, except any that an order of spins or orbitals brings, so the crystal may be unstable against one.", "The values with spin–orbit coupling rest on a further run, with no atom moved and the spins started along c. All the others leave it out. With Pa to Cm we haven't tested the coupling's effect on the formation energy against measurement, and it can differ much between functionals and between programs.", "The hull is built from a list of measured and predicted phases of these elements, in the same method. Most of those were relaxed by a learned potential and then loosely by DFT, which in a few left the potential's cell as it was.", "In our tests the cohesive energies of 22 transition metals missed by 0.4 eV per atom on average, and a compound carries its elements' errors in proportion.", "In our tests the cohesive energies of Th to Cm missed by up to 1 eV per atom.", "The density takes Pu's mass number as 244.", "The states at the Fermi level are averaged over about 0.1 eV.", "Our list of phases has no other structure of this formula, so none was compared.", "A partly filled 5f shell has several states in r²SCAN, and a calculation can end in one that is up to 0.1 eV per atom above the lowest, with another gap and another ranking of the magnetic orders. In our tests, r²SCAN's volumes for metals with moments on plutonium ran from 6% too small to 10% too large.", "The moments on plutonium are the spins alone, without the orbital moment, which opposes the spin and is usually as large or larger. The real moments on plutonium, and their order, may be quite different, and in many such metals they vanish. With five 5f electrons plutonium's real moment is about 1 μB at most, and with six it is zero, so a larger spin here doesn't mean a larger real moment.", "Plutonium has no stable isotope, so this crystal is radioactive.", "DFT can miss strong correlation in the 5f bands of plutonium, so the real states at the Fermi level may be quite different.", "r²SCAN can give a metal moments that are too large, or that the real one lacks, and can choose the wrong order."], "caution": "Some of these results are doubtful; see the notes after them.", "values": {"formation_energy_eV_per_atom": -0.658, "energy_above_hull_meV_per_atom": 2, "cohesive_energy_eV_per_atom": 5.55, "band_gap_eV": 0.0, "states_at_fermi_level_per_eV_per_atom": 1.24, "unenhanced_sommerfeld_coefficient_mJ_per_K2_per_mol_of_atoms": 2.93, "density_g_per_cm3": 17.59, "volume_Å3_per_atom": 17.78, "magnetic_order": "antiferromagnetic", "kind_of_order_is_decided_in_this_method": true, "net_moment_μB_per_formula_unit": 0.0, "formation_energy_with_spin_orbit_eV_per_atom": -0.688, "band_gap_with_spin_orbit_eV": 0.0, "states_at_fermi_level_with_spin_orbit_per_eV_per_atom": 1.21, "dimensions_of_bonding": 3, "is_polar": false, "nearest_neighbours_Å": {"Ir–Zn": 2.58, "Pu–Ir": 2.99}, "neighbours": {"Pu": "9 Ir (3 at 2.99 and 6 at 3.15 Å), 4 Pu (1 at 3.04 and 3 at 3.34 Å) and 3 Zn at 3.22 Å", "Ir": "2 Zn at 2.58 Å, 4 Ir at 2.76 Å and 6 Pu (2 at 2.99 and 4 at 3.15 Å) [icosahedron]", "Zn": "6 Ir at 2.58 Å and 6 Pu at 3.22 Å [icosahedron]"}, "lowest_mixture_of_other_formulas": [{"formula": "PuIr2", "space_group": "Fd-3m", "share_of_atoms": 0.5, "formation_energy_eV_per_atom": -0.699}, {"formula": "PuIrZn", "space_group": "Pnma", "share_of_atoms": 0.5, "formation_energy_eV_per_atom": -0.621, "structure_is_by_analogy": true}], "energy_above_that_mixture_meV_per_atom": 2}, "structure": {"cell": {"a": 5.514, "c": 12.155}, "sites": [["Pu", "6c", 0, 0, 0.3748], ["Ir", "9d", 0.5, 0, 0.5], ["Zn", "3a", 0, 0, 0]], "relaxed_in": "r²SCAN", "before_relaxation": {"source": "a calculated one from the Alexandria database", "space_group": "R-3m", "cell": {"a": 5.521, "c": 12.237}, "sites": [["Pu", "6c", 0, 0, 0.3768], ["Ir", "9d", 0.5, 0, 0.5], ["Zn", "3a", 0, 0, 0]]}}, "notes_on_the_results": {"notes": ["The formation energy is relative to distorted δ-Pu (not its usual form, antiferromagnetic in r²SCAN, unlike the real metal), fcc Ir and hcp Zn.", "The relaxed crystal is itself among the listed phases, one from Alexandria.", "In its magnetic order, a distortion strains the crystal by up to 0.4% and shifts atoms by up to 0.02 Å, which is averaged out in the structure that is given."]}, "run_times": {"relaxation_and_ground_state": ["The learned potential PET-OMat, first guess at the structure, which DFT may not use (6 atoms): 8 s on 4 vCPUs (AMD EPYC).", "r²SCAN single point, 8 runs (spin-polarised): from 8 s (6 atoms, 80 k-points) to 5.1 min (6 atoms, 1,024 k-points) on 4 vCPUs, summing to 13 min.", "r²SCAN single point, 7 runs (spin-polarised): from 24 s (12 atoms, 200 k-points, light settings) to 4.1 min (12 atoms, 216 k-points, light settings) on 16 vCPUs, summing to 8.8 min.", "r²SCAN relaxation, 3 runs (spin-polarised): from 43 s (6 atoms, 432 k-points, 7 steps) to 25 min (12 atoms, 168 k-points, 6 steps) on 16 vCPUs, summing to 30 min.", "r²SCAN relaxation, with its SCF unconverged (12 atoms, 168 k-points, spin-polarised): 2.5 min on 16 vCPUs (Intel Xeon).", "r²SCAN single point with band energies (12 atoms, 420 k-points, bands at 309 k-points, spin-polarised): 2.4 min on 16 vCPUs (AMD EPYC).", "r²SCAN single point with density of states (12 atoms, 90 k-points, 720-point k-mesh for the density of states, spin-polarised): 72 s on 16 vCPUs (Intel Xeon).", "r²SCAN+SOC single point with density of states (12 atoms, 90 k-points, 720-point k-mesh for the density of states): 32 min on 16 vCPUs (Intel Xeon).", "Together these used 21 vCPU-hours."]}}